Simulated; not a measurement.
{"material": "amorphous La₂O₃", "defect": "interstitial H", "method": "These results are calculated by density functional theory, in the hybrid HSE06 unless a key names another functional. The film is modelled by 6 periodic cells, with no surface, which were chosen from 9 for a low energy and a wide gap. First the learned potential PET-MAD-S 1.6 quenched them from the melt at about 400 K/ps, with springs to keep hot anions from pairing. r²SCAN then aged each by keeping whichever of over 100 local disturbances lowered it, and r²SCAN+rVV10 relaxed it to zero stress. Plain r²SCAN then relaxed its atoms once more. Each site is a random hollow of a cell. The film only relaxes about the defect, and isn't melted or annealed with it, so an impurity that was there during growth may be bonded otherwise. The search can move the defect by a bond or more, and to another place at each charge. Our plane-wave PAW DFT code relaxed each charge at fixed volume and spin, first in r²SCAN (500 eV) from distorted starts and from the neighbouring charges' structures, and then in HSE06 (450 eV) from the best of those, at Γ. Spin–orbit coupling and zero-point motion are left out. Charged cells have Kumagai and Oba's correction, and vertical levels that of Gake et al., both in our own code, with the film's dielectric constants from perturbation theory in r²SCAN, at Γ in one to three of its cells.", "known_error": "In our tests, mostly on vacancies, H and main-group guests in oxides and nitrides, a site's thermodynamic level in HSE06 moved by 0.05 eV in VASP at the same structures (root mean square), by 0.2 in a cell four times as large, and by 0.2 with 60% more starts, which moved a mean of six sites by 0.1. Most hardly moved, and a few by 1 eV or more. Those starts moved HSE06's vertical levels by 0.4 eV, and formation energies in both HSE06 and r²SCAN by 0.2, apart from two sites in Si₃N₄. Where we compared them, HSE06's gaps of such cells lay from about 1.5 eV under measured ones (SiO₂ and AlN) to about 1 over (Nb₂O₅), so whether a level near an edge is in a real film's gap isn't settled.", "check_against_measurements": "In HSE06, eleven vertical levels in amorphous oxides were 0.9 eV from measured absorption, photoemission and detrapping energies (root mean square), which misses our bar of 0.6, though an absorption also has the attraction that these leave out. The error in a change was 1.2 eV, against 2.1 for predicting none. HSE06's thermodynamic levels in two silicate glasses failed against redox potentials in melts: under 80% of pairs were in order, and changes were worse than predicting none. A melt compensates each charge and these cells don't, and the errors follow the defect's charge, by about 1 eV for each unit.", "definitions": "A level is the Fermi level at which two relaxed charges are equal in energy, whatever barrier lies between them. A vertical level keeps the atoms of its first charge, and has no attraction between electron and hole. Each method's edges are its own highest filled and lowest empty levels of the same cell with nothing added. They can be tail states, and they and the film's own traps can lie on the miscoordinated atoms that a fast quench leaves. U is the level at which a charge gains an electron less that at which it loses one. It is given only at sites where every carrier is on or beside the defect, so its mean needn't be the difference of the mean levels. A carrier counts as spread if under about half of it lies in a sphere of 15 atoms' volume. So small a cell can't hold a shallow, hydrogen-like state. A state with no unpaired electron is spin-restricted. Each method has its own state of each charge, which is the lowest that it found, except that one with a spread carrier has to be 0.7 eV lower to count, and one with a carrier trapped elsewhere 0.5 eV. Charges that weren't tried can be lower, as the film itself can trap further carriers. A bond is any contact within 0.45 Å of the covalent radii's sum that no third atom bridges at over 80°. Formation energies have the Fermi level at the method's own valence edge, and exchange atoms with H₂ molecules. They leave out what the glass itself gained, where undoing the defect shows a gain. An atom's spin or share is that in its Voronoi cell.", "charges_tried": ["+1", "0", "−1"], "site": "4 of 12", "place_angstrom": [7.91, 3.56, 10.54], "the_host_cells_atoms_by_number_of_bonds_in_r2scan": {"La": {"5": 1, "6": 29, "7": 12}, "O": {"3": 2, "4": 48, "5": 13}}, "structure_before_relaxing_made_from_the_r2scan_host": {"lattice_angstrom": [[11.757, 0.444, 0.135], [0.454, 12.668, -0.64], [0.139, -0.635, 12.331]], "positions_angstrom": {"La1": [8.71, 5.43, 1.19], "La2": [9.55, 11.95, 7.87], "La3": [7.86, 2.36, 2.75], "La4": [1.95, 3.36, 6.98], "La5": [11.93, 8.4, 2.04], "La6": [4.25, 1.99, 0.21], "La7": [7.84, 1.66, 11.31], "La8": [10.74, 0.7, 5.07], "La9": [5.92, 7.7, 11.26], "La10": [7.96, 8.59, 8.49], "La11": [1.58, 0.22, 9.69], "La12": [5.89, 8.88, 5.01], "La13": [4.77, 3.44, 4.09], "La14": [8.48, 4.96, 9.33], "La15": [11.64, 6.86, 7.69], "La16": [9.58, 9.23, 5.08], "La17": [0.75, 4.05, 10.49], "La18": [1.77, 1.39, 3.23], "La19": [6.97, 2.6, 7.31], "La20": [8.02, 5.66, 5.15], "La21": [7.64, 12.29, 4.85], "La22": [10.27, 7.35, 11.23], "La23": [2.16, 4.77, 1.53], "La24": [5.25, -0.96, 9.1], "La25": [11.74, 10.65, 10.45], "La26": [5.3, 6.48, 2.18], "La27": [1.14, 10.42, 6.13], "La28": [3.4, 10.69, 11.77], "La29": [4.45, 4.34, 10.56], "La30": [5.99, 12.09, 1.92], "La31": [3.02, 10.23, 2.89], "La32": [3.41, 8.79, 8.27], "La33": [8.03, 10.83, 11.3], "La34": [2.44, 7.03, 4.78], "La35": [10.4, 11.67, 1.53], "La36": [8.1, 8.89, 1.88], "La37": [10.56, 2.59, 7.92], "La38": [-0.41, 4.47, 4.18], "La39": [3.42, 0.09, 6.18], "La40": [2.16, 7.85, -0.99], "La41": [11.33, 1.46, 12.9], "La42": [5.42, 6.02, 7.64], "O43": [1.22, 5.28, 5.9], "O44": [2.26, 9.37, 10.19], "O45": [12.27, 3.6, 2.28], "O46": [11.42, 0.79, 2.72], "O47": [8.13, 8.54, 11.21], "O48": [9.83, 7.42, 1.35], "O49": [8.14, 11.16, 1.25], "O50": [3.04, 2.19, 5.17], "O51": [7.15, 7.37, 3.6], "O52": [9.23, 4.46, 3.45], "O53": [9.61, 6.99, 8.87], "O54": [2.68, 3.68, -0.59], "O55": [0.21, 11.49, 8.22], "O56": [11.57, 2.82, 5.55], "O57": [4.14, 5.89, 12.44], "O58": [7.67, 10.12, 3.98], "O59": [8.8, 4.18, 7.06], "O60": [11.78, 2.26, 10.63], "O61": [3.45, 11.12, 7.32], "O62": [9.78, 4.99, 11.3], "O63": [6.14, 4.03, 8.84], "O64": [3.19, -0.22, 2.12], "O65": [0.87, 6.11, 3.08], "O66": [4.05, 6.95, 9.64], "O67": [11.14, 9.86, 0.01], "O68": [1.39, 9.01, 4.0], "O69": [4.2, 7.62, 6.37], "O70": [7.09, 7.39, 6.56], "O71": [13.69, 14.31, 7.12], "O72": [5.5, 10.52, 0.1], "O73": [5.76, 9.51, 9.17], "O74": [6.49, 4.34, 2.66], "O75": [6.12, 1.35, 4.09], "O76": [7.22, -0.28, 10.12], "O77": [0.99, 5.61, 12.44], "O78": [6.4, 1.03, 0.96], "O79": [5.87, 2.76, 11.55], "O80": [8.88, 1.02, 6.71], "O81": [3.78, -0.25, 10.81], "O82": [12.29, 7.08, 9.96], "O83": [5.61, 0.5, 7.2], "O84": [6.84, 6.63, 9.42], "O85": [1.34, 8.31, 6.98], "O86": [6.98, 7.05, 0.62], "O87": [3.42, 2.74, 2.22], "O88": [8.81, 0.43, 3.86], "O89": [9.71, -0.54, 12.38], "O90": [10.12, 6.95, 5.48], "O91": [10.69, 11.2, 5.74], "O92": [6.01, 4.39, 5.95], "O93": [0.95, -0.69, 11.87], "O94": [3.63, 5.39, 3.43], "O95": [8.66, 2.35, 9.26], "O96": [4.29, 8.31, 3.43], "O97": [7.96, 10.53, 6.83], "O98": [9.0, 3.03, 0.78], "O99": [5.02, 11.23, 4.12], "O100": [2.27, 9.46, 0.83], "O101": [10.22, 9.7, 2.94], "O102": [9.67, 10.15, 9.38], "O103": [11.62, 4.51, 8.41], "O104": [2.73, 4.11, 9.02], "O105": [1.92, 11.98, 4.32], "H106": [7.91, 3.56, 10.54]}}, "gap_in_hse06_ev": 4.81, "gap_in_r2scan_ev": 3.78, "levels": [{"charges": "+1/0", "above_valence_edge_in_hse06_ev": 4.02, "below_conduction_edge_in_hse06_ev": 0.8, "above_valence_edge_in_r2scan_ev": 3.22, "notes_on_hse06": ["Here a carrier lies mainly on the film's atoms beyond the defect's first neighbours at charge 0, in a trap that the film has anyway or that the defect made."]}, {"charges": "0/−1", "above_valence_edge_in_hse06_ev": 2.55, "below_conduction_edge_in_hse06_ev": 2.27, "above_valence_edge_in_r2scan_ev": 1.82, "notes_on_hse06": ["Here a carrier lies mainly on the film's atoms beyond the defect's first neighbours at charge 0, in a trap that the film has anyway or that the defect made."]}, {"charges": "+1/−1", "above_valence_edge_in_hse06_ev": 3.28, "below_conduction_edge_in_hse06_ev": 1.53, "above_valence_edge_in_r2scan_ev": 2.52}], "vertical_levels": [{"from_charge": "−1", "to_charge": "0", "above_valence_edge_in_hse06_ev": -0.02, "below_conduction_edge_in_hse06_ev": 4.84, "notes_on_hse06": ["Here it lies within the valence band."]}], "states_in_hse06": [{"charge": "+1", "unpaired_electrons": 0, "carriers": "on or beside the defect", "lowest_of_the_charges_tried_at_fermi_levels": "below 3.28 eV", "formation_energy_in_hse06_ev": -3.4, "formation_energy_in_r2scan_ev": -2.64, "correction_included_in_hse06_ev": 0.08, "bonds_of_the_added_H": "O at 0.98 Å", "unpaired_electrons_tried_in_either_method": [0], "starts": {"HSE06": 2, "r²SCAN": 21}, "largest_force_ev_per_angstrom": 0.014, "relaxed_positions_of_atoms_that_moved_over_0.15_angstrom": {"La26": [5.2, 6.64, 2.13], "La37": [10.45, 2.69, 7.81], "O52": [9.06, 4.43, 3.47], "O57": [4.21, 6.02, 12.36], "O58": [7.73, 10.02, 4.07], "O60": [11.87, 2.28, 10.76], "O71": [13.9, 14.3, 7.13], "O74": [6.36, 4.25, 2.11], "O79": [5.93, 2.9, 11.73], "H106": [6.23, 3.36, 13.54]}}, {"charge": "0", "unpaired_electrons": 1, "carriers": "some trapped elsewhere in the film", "formation_energy_in_hse06_ev": 0.62, "formation_energy_in_r2scan_ev": 0.58, "bonds_of_the_added_H": "O at 0.97, La at 2.76 Å", "atoms_with_most_spin": [{"atom": "La16", "spin": 0.23, "from_the_added_atom_angstrom": 5.5, "bonds": "O at 2.28, O at 2.35, O at 2.40, O at 2.46, O at 2.96 Å"}, {"atom": "La15", "spin": 0.15, "from_the_added_atom_angstrom": 4.0, "bonds": "O at 2.29, O at 2.31, O at 2.40, O at 2.41, O at 2.77 Å"}, {"atom": "La10", "spin": 0.1, "from_the_added_atom_angstrom": 5.4, "bonds": "O at 2.33, O at 2.38, O at 2.42, O at 2.48, O at 2.54, O at 2.57, O at 3.02 Å"}], "other_minima": [{"uncorrected_energy_over_this_in_hse06_ev": 0.14, "unpaired_electrons": 1}, {"uncorrected_energy_over_this_in_hse06_ev": 0.73, "unpaired_electrons": 1, "carriers": "on or beside the defect"}], "unpaired_electrons_tried_in_either_method": [1], "starts": {"HSE06": 4, "r²SCAN": 24}, "largest_force_ev_per_angstrom": 0.027, "relaxed_positions_of_atoms_that_moved_over_0.15_angstrom": {"La2": [9.55, 11.73, 7.81], "La4": [1.74, 3.36, 6.97], "La8": [10.67, 0.85, 5.16], "La11": [1.72, 0.07, 9.72], "La14": [8.67, 4.98, 9.26], "La15": [11.73, 7.0, 7.76], "La20": [7.85, 5.66, 4.84], "La27": [1.0, 10.34, 6.06], "La37": [10.75, 2.2, 8.4], "O47": [8.19, 8.53, 11.43], "O51": [7.06, 7.46, 3.5], "O56": [11.37, 2.95, 5.81], "O59": [8.82, 4.19, 6.79], "O73": [5.9, 9.5, 9.23], "O74": [6.49, 4.44, 2.84], "O80": [8.84, 0.99, 6.88], "O84": [7.0, 6.66, 9.36], "O85": [1.51, 8.3, 6.98], "O90": [9.98, 6.84, 5.08], "O91": [10.61, 11.27, 5.56], "O95": [8.67, 2.54, 9.33], "O97": [7.73, 10.59, 6.85], "O102": [9.64, 10.16, 9.57], "O103": [11.42, 4.36, 8.52], "H106": [9.67, 3.85, 6.47]}}, {"charge": "−1", "unpaired_electrons": 0, "lowest_of_the_charges_tried_at_fermi_levels": "above 3.28 eV", "formation_energy_in_hse06_ev": 3.16, "formation_energy_in_r2scan_ev": 2.4, "correction_included_in_hse06_ev": 0.04, "bonds_of_the_added_H": "La at 2.48, La at 2.50, La at 2.51 Å", "unpaired_electrons_tried_in_either_method": [0], "starts": {"HSE06": 1, "r²SCAN": 15}, "largest_force_ev_per_angstrom": 0.015, "relaxed_positions_of_atoms_that_moved_over_0.15_angstrom": {"La1": [8.68, 5.43, 1.04], "La6": [4.07, 1.87, 0.21], "La7": [7.68, 1.72, 11.27], "La24": [5.21, -0.79, 9.22], "La29": [4.53, 4.19, 10.57], "La37": [10.43, 2.73, 7.79], "O60": [11.84, 2.26, 10.77], "O62": [9.94, 5.06, 11.27], "O71": [13.97, 14.33, 7.18], "O73": [5.79, 9.64, 9.01], "O79": [5.48, 2.1, 10.92], "O81": [3.6, -0.38, 10.87], "O86": [7.0, 7.21, 0.7], "O97": [8.23, 10.45, 6.76], "H106": [7.29, 4.15, 11.49]}}]}